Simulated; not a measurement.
{"formula": "Ti2Ta8Ru", "space_group": "C2/m", "property": "Bader charges", "method": {"name": "r²SCAN, with Bader's analysis of the density", "program": "our DFT code", "known_error": "In our tests on over 100 crystals, our DFT code's and VASP's mean charges of an element differed by 0.01 e in the median, and by about 0.3 e at most, in perchlorates, where our DFT code's match a calculation with all the electrons."}, "notes": ["Sites are numbered by element in the order of the structure's list, and are given only where an element's atoms differ by 0.05 e or more.", "A Bader charge is not an oxidation state: in a salt it's usually smaller, and in an alloy it also counts how the atoms share the space.", "Our own script averages the atoms' charges, and gives any maximum of the density on a bond between two like atoms of a non-metal or metalloid to those atoms.", "Electrons between the atoms, as in an electride, count as an atom's unless the density has a maximum there.", "The values leave out spin–orbit coupling."], "caution": "The crystal's structure or ground state is in some doubt; see the notes after the results.", "values": {"mean_charges_e": {"Ti": 1.0, "Ta": -0.04, "Ru": -1.7}, "charges_of_unlike_sites_e": {"Ta1": 0.0, "Ta2": -0.06, "Ta3": -0.24, "Ta4": 0.14}, "mean_basin_volumes_Å3": {"Ti": 11.0, "Ta": 18.4, "Ru": 21.3}}, "structure": {"cell": {"a": 15.359, "b": 4.588, "c": 5.407, "beta": 90.01}, "sites": [["Ti", "4i", 0.36, 0, 0.8137], ["Ta", "4i", 0.089, 0, 0.442], ["Ta", "4i", 0.1766, 0, 0.9076], ["Ta", "4i", 0.2719, 0, 0.3574], ["Ta", "4i", 0.4558, 0, 0.2675], ["Ru", "2a", 0, 0, 0]], "relaxed_in": "r²SCAN", "starting_structure": "a calculated one from the Alexandria database"}, "ground_state": {"method": "r²SCAN", "program": "our DFT code", "energy_above_hull_meV_per_atom": 84, "magnetic_order": "antiferromagnetic", "kind_of_order_is_decided_in_this_method": false}, "notes_on_the_results": {"notes": ["The remaining notes are on the crystal's structure and ground state.", "The magnetic order is undecided, since the lowest states are too close to rank with confidence. DFT often gives a metal weak moments that the real one lacks, so this one's may not be real."]}, "run_times": {"this_property": ["Our DFT code, r²SCAN single point with Bader charges (11 atoms, 480 k-points, spin-polarised): 3.0 min on 16 vCPUs (AMD EPYC)."]}}